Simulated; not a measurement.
{"formula": "In2P2O7", "space_group": "P2_1/c", "property": "spin–orbit splittings at the band edges", "method": {"name": "r²SCAN with spin–orbit coupling", "program": "dft", "known_error": "In our tests on 11 semiconductors with no atom heavier than tellurium, r²SCAN's split-off energies were typically 5% under the measured ones (in Carrier and Wei, arXiv:cond-mat/0403409), while its gaps are usually too narrow, and its spin splittings have had only one test against measurement (Sakano et al., arXiv:1205.3005)."}, "notes": ["The bands, and so the gap, were made self-consistent with spin–orbit coupling, with no atom moved.", "The crystal has an inversion, which with time reversal keeps every level twofold, so no band's spins are split.", "Coordinates of k are in the reciprocal axes of the conventional cell.", "The remaining notes are on the crystal's structure and ground state.", "The gap in r²SCAN is typically 20 to 30% too narrow, by our tests."], "values": {"r²SCAN_gap_without_the_coupling_eV": 4.16, "r²SCAN_gap_with_the_coupling_eV": 4.14, "valence_top_at": "near k = (0.42, 0, −0.17)", "conduction_bottom_at": "near k = (0.5, 0.29, 0)", "valence_spin_splitting_meV": 0, "valence_spin_splitting_coefficient_α_eV_Å": 0, "conduction_spin_splitting_meV": 0, "conduction_spin_splitting_coefficient_α_eV_Å": 0}, "structure": {"cell": {"a": 7.539, "b": 10.484, "c": 8.503, "beta": 106.08}, "sites": [["In", "4e", 0.1678, 0.1802, 0.0634], ["In", "4e", 0.2385, 0.5996, 0.2594], ["P", "4e", 0.1324, 0.5973, 0.8265], ["P", "4e", 0.4378, 0.6372, 0.6902], ["O", "4e", 0.0113, 0.0055, 0.221], ["O", "4e", 0.0743, 0.729, 0.7517], ["O", "4e", 0.1357, 0.5911, 0.0028], ["O", "4e", 0.3144, 0.6069, 0.5213], ["O", "4e", 0.3387, 0.5704, 0.8158], ["O", "4e", 0.3711, 0.0788, 0.77], ["O", "4e", 0.4553, 0.7211, 0.2322]], "relaxed_in": "r²SCAN", "starting_structure": "a measured one from the Crystallography Open Database"}, "ground_state": {"method": "r²SCAN", "program": "dft", "energy_above_hull_meV_per_atom": 40, "magnetic_order": "none"}, "notes_on_the_results": {"notes": ["Without the coupling, neither edge is a threefold level that lies clear of the other bands, so no split-off energy is given."]}, "run_times": {"this_property": ["r²SCAN+SOC single point with band energies (44 atoms, 20 k-points, with a search for the band edges over many further k-points): 53 s on 16 vCPUs (AMD EPYC)."]}}